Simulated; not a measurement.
{"formula": "Li2AgNiF6", "space_group": "P1", "property": "relaxed structure and formation energy", "method": {"name": "r²SCAN+U (U = 2.4 eV on Ni)", "program": "dft", "known_error": "On oxides and halides with a U in our tests, it missed measured formation enthalpies by 0.03 eV per atom and volumes by 1% on average. Its competing phases and elements may have used any of our builds. Put on one zero, their energies agreed within 0.13 meV per atom in nine of ten, but about one magnetic run in fifty ended in another state."}, "notes": ["A learned potential took the relaxation's first steps, and DFT finished it. No distortion of lower symmetry was looked for, except any that an order of spins or orbitals brings, so the crystal may be unstable against one.", "The hull is built from a list of measured and predicted phases of these elements, in the same method. Most of those were relaxed by a learned potential and then loosely by DFT, which in a few left the potential's cell as it was.", "The energies of the metals with a U, and of O₂, F₂ and Cl₂, each have a shift that is fitted to measured formation enthalpies.", "In our tests on fluorides of Cr and Co, the method favoured the metal's higher valence by about 0.2 eV per metal atom, which bears on the energy above the hull.", "A label such as Li1 counts that element's sites, in the structure's order.", "The formation energy is relative to bcc Li, fcc Ag, Ni's fitted energy and F₂'s fitted energy.", "Our list of phases has no other structure of this formula, so none was compared.", "r²SCAN+U can choose the wrong magnetic order, or give one to a crystal that really has none."], "caution": "Some of these results are doubtful; see the notes after them.", "structure": {"cell": {"a": 5.078, "b": 5.272, "c": 5.425, "alpha": 65.27, "beta": 89.72, "gamma": 61.13}, "sites": [["Li", "1a", 0, 0, 0], ["Li", "1a", 0.478, 0.9777, 0.5226], ["Ag", "1a", 0.7149, 0.5459, 0.1436], ["Ni", "1a", 0.208, 0.5513, 0.6262], ["F", "1a", 0.1615, 0.9754, 0.3546], ["F", "1a", 0.2652, 0.1071, 0.8032], ["F", "1a", 0.4375, 0.3913, 0.3718], ["F", "1a", 0.6082, 0.4111, 0.8565], ["F", "1a", 0.8026, 0.7425, 0.3752], ["F", "1a", 0.9498, 0.7339, 0.8617]], "relaxed_in": "r²SCAN+U (U = 2.4 eV on Ni)", "before_relaxation": {"source": "a calculated one from the Alexandria database", "space_group": "P1", "cell": {"a": 5.163, "b": 5.375, "c": 5.488, "alpha": 65.34, "beta": 89.87, "gamma": 61.5}, "sites": [["Li", "1a", 0, 0, 0], ["Li", "1a", 0.4765, 0.979, 0.5199], ["Ag", "1a", 0.7136, 0.5451, 0.1417], ["Ni", "1a", 0.2066, 0.5496, 0.6262], ["F", "1a", 0.1572, 0.9732, 0.3556], ["F", "1a", 0.2665, 0.1096, 0.8009], ["F", "1a", 0.4327, 0.3941, 0.366], ["F", "1a", 0.6107, 0.4102, 0.852], ["F", "1a", 0.8, 0.7443, 0.3712], ["F", "1a", 0.9465, 0.7372, 0.858]]}}, "values": {"formation_energy_eV_per_atom": -2.328, "energy_above_hull_meV_per_atom": 40, "band_gap_eV": 0.74, "gap_is_direct": false, "least_direct_gap_eV": 0.95, "density_g_per_cm3": 4.37, "volume_Å3_per_atom": 11.19, "magnetic_order": "ferrimagnetic", "kind_of_order_is_decided_in_this_method": false, "net_moment_μB_per_formula_unit": 1.0, "dimensions_of_bonding": 3, "is_polar": true, "nearest_neighbours_Å": {"Li–F": 1.86, "Ni–F": 1.99, "Ag–F": 2.1}, "neighbours": {"Li1": "6 F (4 at 1.87 to 2.02 and 2 at 2.44 to 2.65 Å) [LiF₆ octahedron, uneven bonds, angles 68 to 107°]", "Li2": "6 F (4 at 1.86 to 2.02 and 2 at 2.42 to 2.49 Å) [LiF₆ octahedron, uneven bonds, angles 74 to 115°]", "Ag": "6 F (4 at 2.10 to 2.14 and 2 at 2.46 to 2.51 Å) [AgF₆ octahedron, uneven bonds, angles 79 to 104°]", "Ni": "6 F at 1.99 to 2.02 Å [NiF₆ octahedron, angles 82 to 99°]", "F1 and F2": "2 Li at 1.86 to 2.02 Å, 1 Ni at 1.99 Å and 1 Ag at 2.46 to 2.51 Å", "F3, F4, F5 and F6": "2 Li (1 at 1.88 to 1.96 and 1 at 2.42 to 2.65 Å), 1 Ni at 2.00 to 2.02 Å and 1 Ag at 2.10 to 2.14 Å"}, "shortest_distances_of_other_pairs_Å": {"Li–Ni": 2.96, "Li–Ag": 2.97, "Li–Li": 3.54, "Ag–Ni": 3.65}, "lowest_mixture_of_other_formulas": [{"formula": "LiF", "space_group": "Fm-3m", "share_of_atoms": 0.4, "formation_energy_eV_per_atom": -3.182, "structure_is_from": "the Materials Project"}, {"formula": "AgF2", "space_group": "Pbca", "share_of_atoms": 0.3, "formation_energy_eV_per_atom": -1.342, "structure_is_from": "the Materials Project"}, {"formula": "NiF2", "space_group": "P4_2/mnm", "share_of_atoms": 0.3, "formation_energy_eV_per_atom": -2.309, "structure_is_from": "the Materials Project"}], "energy_above_that_mixture_meV_per_atom": 40}, "notes_on_the_results": {"notes": ["Through its 6 F, Li1 shares a face with 1 Ni, edges with 3 Ag, and corners with 6 Li (Li–F–Li 120 to 142°) and 3 Ni. Through its 6 F, Li2 shares a face with 1 Ag, edges with 3 Ni, and corners with 6 Li (Li–F–Li 120 to 142°) and 3 Ag. Through its 6 F, Ag shares a face with 1 Li, edges with 3 Li, and corners with 3 Li and 6 Ni. Through its 6 F, Ni shares a face with 1 Li, edges with 3 Li, and corners with 3 Li and 6 Ag.", "The magnetic order is undecided, since the lowest states are too close to rank with confidence.", "The gap depends on the order: in r²SCAN+U and on the same k-points, another state, with opposed spins and no net moment, has a gap that is 0.23 eV wider.", "Occupations of the d shells' natural orbitals, out of 1 for each spin, with U = 2.4 eV on Ni: Ni, majority 1.00 × 3, 0.99, 0.98 and minority 1.00 × 3, 0.11, 0.10.", "The band gap is indirect, from Γ to the zone-boundary point k = (0, 0.5, 0.5). Both edges of the gap belong to the majority spin. The least direct gap within one spin lies at a point near k = (0.06, 0.28, 0.43). Here k is in the reciprocal axes of the conventional cell.", "The crystal has moments on Ag, which has no U, and in our tests on such compounds the gap in r²SCAN+U was typically a third of HSE06's."]}, "run_times": {"relaxation_and_ground_state": ["The learned potential PET-OMat, first guess at the structure, which DFT may not use (10 atoms): 8 s on 4 vCPUs (AMD EPYC).", "r²SCAN+U single point, 2 runs (10 atoms): 27 s (180 k-points, light settings) and 52 s (100 k-points, spin-polarised) on 4 vCPUs (Intel Xeon).", "r²SCAN+U single point, 31 runs (spin-polarised): from 7 s (10 atoms, 180 k-points, light settings) to 70 s (40 atoms, 54 k-points, light settings) on 16 vCPUs, summing to 16 min.", "r²SCAN+U relaxation, 3 runs (spin-polarised): from 43 s (10 atoms, 180 k-points, 7 steps) to 78 s (20 atoms, 90 k-points, 6 steps) on 16 vCPUs (Intel Xeon), summing to 2.8 min.", "r²SCAN+U single point with band energies, 3 runs (10 atoms, 384 k-points, spin-polarised): from 42 s (bands at 15 k-points) to 85 s (bands at 584 k-points) on 16 vCPUs (Intel Xeon), summing to 2.9 min.", "Together these used 5.8 vCPU-hours."]}}